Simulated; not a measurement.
{"material": "amorphous Mo₅₅Ni₃₄Co₁₁", "nominal_atomic_percent": {"Co": 11.0, "Mo": 55.0, "Ni": 34.0}, "how_its_cells_were_made": "The learned potential PET-OMat-S 1.0 cooled 6 melts of about 100 atoms (starting temperature 1900 to 2300 K) at 15 to 150 K/ps, with its pressure corrected to DFT's, to 45% of their starting temperature, and then to 300 K in a few ps. VASP, in r²SCAN at one k-point, with collinear spin from a ferromagnetic start, then relaxed each glass's atoms and volume at 0 K. So fast a quench leaves more disorder than a real glass has, and the composition may really crystallise or unmix.", "cell": "Number 2 of 6. One cell's values scatter about the glass's.", "atoms_in_the_cell": {"Co": 12, "Mo": 55, "Ni": 34}, "structure": {"method": "A learned potential's quench, relaxed in r²SCAN by VASP.", "cubic_cell_side_angstrom": 11.086, "positions_angstrom": {"Co": [[6.09, 0.08, 0.23], [9.27, 9.55, 8.68], [7.48, 6.48, 5.75], [5.87, 1.4, 6.35], [10.38, 6.33, 5.77], [5.04, 3.13, 7.7], [3.08, 9.53, 7.33], [6.87, 2.34, 0.2], [5.34, 1.61, 3.95], [1.54, 6.13, 10.83], [1.68, 8.62, 0.65], [7.49, 8.99, 5.65]], "Mo": [[1.46, 5.45, 8.03], [0.87, 2.37, 2.17], [10.43, 0.57, 8.61], [6.38, 3.99, 9.57], [2.87, 3.6, 3.98], [7.4, 8.0, 7.84], [6.34, 6.41, 10.26], [9.72, 2.15, 3.55], [8.71, 4.5, 4.92], [4.54, 6.09, 4.6], [3.76, 5.24, 9.15], [10.07, 2.21, 6.25], [1.88, 3.68, 10.47], [3.72, 7.33, 0.1], [8.89, 2.99, 9.37], [8.16, 0.22, 7.11], [10.81, 9.7, 10.66], [8.32, 9.41, 1.51], [0.39, 8.52, 4.58], [5.7, 5.67, 7.35], [2.1, 8.08, 9.23], [10.6, 7.2, 8.88], [10.44, 6.96, 0.66], [7.59, 0.82, 2.29], [1.76, 5.99, 5.05], [5.82, 3.83, 5.24], [4.9, 7.95, 8.71], [4.91, 1.72, 1.61], [6.47, 8.21, 3.61], [8.49, 0.42, 10.5], [5.95, 8.72, 0.61], [8.52, 8.07, 10.45], [9.22, 2.92, 0.98], [7.21, 3.19, 2.92], [4.37, 10.22, 9.7], [8.93, 7.56, 3.73], [0.37, 11.04, 3.54], [2.07, 0.33, 9.72], [9.09, 10.16, 4.05], [4.45, 4.13, 0.29], [2.17, 6.92, 2.52], [5.67, 10.18, 7.1], [7.61, 3.38, 7.13], [6.51, 1.28, 8.88], [8.41, 5.72, 8.41], [1.56, 0.86, 7.16], [0.06, 1.66, 10.91], [3.03, 8.23, 4.99], [0.12, 4.18, 4.1], [0.36, 2.87, 8.46], [4.44, 10.43, 4.73], [9.66, 8.51, 6.52], [5.15, 6.32, 1.85], [3.48, 1.97, 5.74], [3.62, 10.37, 1.05]], "Ni": [[2.59, 4.63, 1.75], [2.06, 10.6, 5.23], [0.16, 4.61, 1.27], [8.66, 5.31, 10.91], [4.04, 0.82, 7.91], [4.91, 4.1, 2.82], [10.82, 8.93, 2.17], [1.07, 1.8, 4.78], [5.7, 10.41, 2.56], [6.84, 4.63, 1.06], [6.91, 9.83, 9.43], [2.8, 2.89, 8.24], [2.92, 0.97, 3.18], [4.2, 8.46, 2.67], [9.11, 5.03, 2.39], [1.31, 3.62, 6.27], [7.69, 6.88, 1.53], [5.38, 7.94, 6.04], [1.14, 7.72, 6.86], [7.79, 1.94, 5.06], [4.37, 1.99, 10.03], [10.16, 4.55, 7.23], [3.52, 4.54, 6.41], [3.39, 6.87, 7.07], [1.25, 10.96, 1.2], [10.7, 4.83, 9.91], [6.84, 10.95, 4.66], [2.14, 9.51, 2.92], [0.57, 9.64, 8.06], [6.91, 5.64, 3.52], [10.73, 10.78, 6.01], [10.97, 6.42, 3.14], [2.71, 1.8, 0.75], [9.96, 0.31, 1.62]]}}, "density": {"method": "The volume that VASP's r²SCAN gave after the learned potential's quench.", "known_error": "Against 31 measured amorphous metals it was 3% high on average, and its root-mean-square error in a change was 9%.", "g_per_cm3": 9.73}}